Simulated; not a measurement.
{"formula": "ScAl3", "space_group": "Pm-3m", "property": "the elastic constants, and the bulk, shear and Young's moduli", "method": {"name": "small strains, starting from the crystal as relaxed in r²SCAN+rVV10", "program": "our DFT code", "run_in": "r²SCAN+rVV10", "as_run": ["Our DFT code strained the relaxed crystal, in r²SCAN+rVV10."], "in_general": "The cell is strained slightly along each independent direction, its atoms are relaxed, and the elastic constants are read from the stresses, in the ground state's own method and magnetic order. The moduli are Hill's means for a dense polycrystal at 0 K. They say how a perfect crystal gives at first, and nothing of when it yields or breaks. Our DFT code, VASP or ABINIT gives the forces and stresses, and our own scripts fit the constants to them. Outside our DFT code they also relax the atoms, and they correct VASP's stress for its cutoff."}, "notes": ["Our DFT code strained the relaxed crystal, in r²SCAN+rVV10."], "values": {"bulk_modulus_in_GPa": 95, "shear_modulus_in_GPa": 81, "Young's_modulus_in_GPa": 189}, "structure": {"cell": {"a": 4.08}, "sites": [["Sc", "1a", 0, 0, 0], ["Al", "3c", 0, 0.5, 0.5]], "relaxed_in": "r²SCAN+rVV10", "starting_structure": "a calculated one from the Materials Project"}, "notes_on_the_results": {"notes": ["Elastic constants in GPa (atoms relaxed under strains of about 2%): C₁₁ = 200, C₁₂ = 43.1, C₄₄ = 82.7.", "A polycrystal, by Hill's mean: bulk modulus 95.3 GPa, shear modulus 81.0 GPa, Young's modulus 189 GPa, Poisson's ratio 0.17."]}, "run_times": {"this_calculation": ["Our DFT code, r²SCAN+rVV10 relaxation in a fixed cell for the elastic constants, 2 runs (4 atoms, 18×18×18 k-mesh, 1 step): 8 s each on 16 vCPUs (AMD EPYC)."]}}